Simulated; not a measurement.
{"formula": "Sr3In3Al", "space_group": "C2/m", "property": "electric field gradients and quadrupole couplings", "method": {"name": "r²SCAN", "program": "dft", "known_error": "In our tests on 74 crystals, 83 quadrupole couplings of various elements lay typically 10% from the measured ones, and within 25% four times in five, though small ones can be far off."}, "notes": ["The gradients are for atoms at rest. Vzz is the tensor's principal value of largest size. A coupling is the size of eQVzz/h, for the isotope's tabulated quadrupole moment Q (Stone, IAEA, INDC(NDS)-0833, 2021). A site's number counts its element's sites in the structure's order.", "Spin–orbit coupling is left out, which can move the gradients at and beside In. In our tests it moved some heavy elements' by next to nothing, and Bi's in Bi₂Se₃ by over half."], "caution": "Some of these results are doubtful; see the notes after them.", "values": {"sites": {"Sr1": {"Vzz_1e21_V_per_m2": 2.98, "asymmetry": 0.18, "isotope": "87Sr", "quadrupole_coupling_size_MHz": 22.0, "highest_NQR_line_MHz": 3.65}, "Sr2": {"Vzz_1e21_V_per_m2": 2.27, "asymmetry": 0.67, "isotope": "87Sr", "quadrupole_coupling_size_MHz": 16.8, "highest_NQR_line_MHz": 2.69}, "Sr3": {"Vzz_1e21_V_per_m2": 1.52, "asymmetry": 0.72, "isotope": "87Sr", "quadrupole_coupling_size_MHz": 11.2, "highest_NQR_line_MHz": 1.79}, "In1": {"Vzz_1e21_V_per_m2": 9.81, "asymmetry": 0.06, "isotope": "115In", "quadrupole_coupling_size_MHz": 183, "highest_NQR_line_MHz": 30.5}, "In2": {"Vzz_1e21_V_per_m2": 7.81, "asymmetry": 0.66, "isotope": "115In", "quadrupole_coupling_size_MHz": 146, "highest_NQR_line_MHz": 23.4}, "In3": {"Vzz_1e21_V_per_m2": 5.07, "asymmetry": 0.94, "isotope": "115In", "quadrupole_coupling_size_MHz": 94.6, "highest_NQR_line_MHz": 14.6}, "Al": {"Vzz_1e21_V_per_m2": 0.78, "asymmetry": 0.09, "Vzz_axis": "towards a neighbouring In", "isotope": "27Al", "quadrupole_coupling_size_MHz": 2.77, "highest_NQR_line_MHz": 0.829}}}, "structure": {"cell": {"a": 12.243, "b": 4.769, "c": 16.558, "beta": 110.19}, "sites": [["Sr", "4i", 0.0297, 0, 0.3862], ["Sr", "4i", 0.1061, 0, 0.9211], ["Sr", "4i", 0.2469, 0, 0.2326], ["In", "4i", 0.3569, 0, 0.4623], ["In", "4i", 0.391, 0, 0.9226], ["In", "4i", 0.4604, 0, 0.7632], ["Al", "4i", 0.2643, 0, 0.6064]], "relaxed_in": "r²SCAN", "starting_structure": "a calculated one from the Alexandria database"}, "ground_state": {"method": "r²SCAN", "program": "dft", "energy_above_hull_meV_per_atom": 15, "magnetic_order": "none"}, "notes_on_the_results": {"notes": ["By Löwdin's projections, Al's p orbital along the axis of Vzz holds 0.71 electrons, and the two across it 0.75 each on average. These counts move charge from anions to cations, so they compare only between sites with like neighbours, and to about 0.03 electron. In our tests an imbalance of under 0.2 electron followed the gradient poorly.", "At Sr1, Sr2, Sr3, In1, In2 and In3, a coarser mesh of k-points may change the gradient by up to a quarter, or by 0.04 × 10²¹ V/m² where it is small.", "Where the asymmetry is near 1, Vzz's sign and axis say little."]}, "run_times": {"this_property": ["r²SCAN single point with electric field gradients, 2 runs (14 atoms): 17 s (225 k-points) and 30 s (432 k-points) on 16 vCPUs (AMD EPYC).", "r²SCAN single point (14 atoms, 225 k-points): 23 s on 16 vCPUs (AMD EPYC).", "Together these used 19 vCPU-minutes."]}}